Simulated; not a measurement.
{"formula": "Cd7ZnTe8", "space_group": "F-43m", "property": "point defect", "of": {"defect": "In on Cd's site", "site": ["Cd", "4a", 0, 0, 0]}, "method": {"name": "DD-RSH-CAM supercell at one k-point, with the atoms held where r²SCAN+rVV10 left them after a search in PBEsol, and corrected for its size", "program": "VASP 6.6.1, with our DFT code for the band gap and the permittivities, and pydefect 0.10.1 for the correction", "known_error": "Seventeen donors' levels were 0.19 eV from measured ones on average, but the six deeper than 0.1 eV were 0.4 off and the worst 1.7."}, "notes": ["A DX centre isn't ruled out, since the search has missed that deep state of charge −1 in other such donors. Only the nearest neighbours are listed, so longer bonds may be left out.", "A shallow level's depth isn't the hybrid's own, since the model takes its mass and permittivity from the study in r²SCAN.", "The remaining notes are on the crystal's structure and ground state.", "Without spin–orbit coupling, a narrow gap in r²SCAN+rVV10 of a compound of Sb, Te, Hg or Tl can be too wide as well as too narrow.", "With spin–orbit coupling a gap in r²SCAN+rVV10 is usually too narrow, so it needn't be nearer the real one than the gap without."], "caution": "Some of these results are doubtful; see the notes after them.", "structure": {"cell": {"a": 12.924}, "sites": [["Cd", "4a", 0, 0, 0], ["Cd", "24g", 0.0015, 0.25, 0.25], ["Zn", "4b", 0.5, 0.5, 0.5], ["Te", "16e", 0.3804, 0.3804, 0.3804], ["Te", "16e", 0.8749, 0.8749, 0.8749]], "relaxed_in": "r²SCAN+rVV10", "starting_structure": "an ordered model of a disordered alloy, made by putting other elements into a structure from the Materials Project or the Crystallography Open Database and relaxing it with the learned potential PET-OMat"}, "values": {"host_band_gap_eV": 2.01, "stable_charges": [1, 0], "transition_levels": [{"charges": "+1/0", "above_valence_band_eV": 2.0, "below_conduction_band_eV": 0.01, "kind": "shallow donor"}]}, "ground_state": {"method": "r²SCAN+rVV10", "program": "our DFT code", "energy_above_hull_meV_per_atom": 7, "magnetic_order": "none"}, "notes_on_the_results": {"notes": ["Charges from +1 to −1 were calculated, in a supercell of 64 atoms whose images lie 12.9 Å apart. There, at one mean-value k-point, away from Γ, VASP relaxed ten defect structures with PBEsol, and then, with r²SCAN+rVV10, the best at each charge that the defect held. A relaxation stops, often at its first step in the second functional, once it is predicted to gain under 4 meV more in the first or 8 meV in the second, and that gain is counted. One that runs out of steps may have up to 50 meV left. The size correction (after Kumagai and Oba) uses a static permittivity of 10.5. Of two sites it is on the one that is lowest at a charge of +1, by 0.04 eV in PBEsol. Its other charges were started only there, and on another site its levels may differ.", "VASP then ran DD-RSH-CAM on three of the defect's structures and on the perfect cell, with the atoms held. Those are the states that were stable in r²SCAN or might become so, and the hybrid hasn't tested any other charge. The valence-band top is the perfect cell's highest level, moved by r²SCAN's step from its k-point to the true top, and the gap of 2.0 eV is DD-RSH-CAM's by our DFT code. These values leave out spin–orbit coupling, which narrows the ground state's gap by 0.26 eV. DD-RSH-CAM's share of exact exchange falls from 100% at short range to 13% at long range, which is the inverse of the crystal's electronic permittivity, and is half way between at 0.4 Å.", "As the Fermi level rises through the gap, the defect's charge goes from +1 to 0. (+1/0) is shallow: no deeper state of its electron was found, and a hydrogen-like model with a calculated band mass of 0.11 free-electron masses binds it by roughly 0.014 eV. No negative state was found to be stable in the gap (though the crossing (+1/−1) lies only 0.13 eV inside the conduction band).", "Counting from the valence-band top, the study from r²SCAN+rVV10's energies, in HSE06's gap of 1.6 eV, has (+1/0) shallow, about 0.014 eV from the conduction-band bottom by a hydrogen-like model.", "At a charge of +1, it has 4 Te at 2.78 Å, where Cd had 4 Te at 2.80 Å.", "The remaining notes are on the crystal's structure and ground state.", "The ground state's band edges weren't searched for again with spin–orbit coupling, so its gap with that may be too wide."]}, "run_times": {"this_property": ["Our DFT code, r²SCAN DFPT permittivity and Born charges with their ground state (16 atoms, 4×4×4 k-mesh, 4×4×4 k-mesh for the density and further k-points of its own for the field's response): 60 s on 16 vCPUs (AMD EPYC).", "Our DFT code, RPA@r²SCAN dielectric matrix at one q-point with its ground state (16 atoms, 1 k-point, 2,251 empty bands, 100 eV screening cutoff): 69 s on 16 vCPUs (AMD EPYC).", "Our DFT code, DD-RSH-CAM single point (16 atoms, 3×3×3 k-mesh): 85 s on 16 vCPUs (AMD EPYC).", "Our DFT code, r²SCAN single point, 2 runs (16 atoms): 9 s (16 k-points) and 15 s (4×4×4 k-mesh) on 4 vCPUs (AMD EPYC).", "Our DFT code, r²SCAN single point with band energies, 3 runs (16 atoms): from 8 s (16 k-points, bands at 2 k-points) to 26 s (16 k-points, bands at 22 k-points) on 4 vCPUs (AMD EPYC), summing to 53 s.", "Our DFT code, HSE06 single point (16 atoms, 3×3×3 k-mesh): 67 s on 16 vCPUs (AMD EPYC).", "Our DFT code, r²SCAN DFPT Γ-point phonons, permittivity and Born charges with their ground state (16 atoms, 4×4×4 k-mesh, 4×4×4 k-mesh for the density and further k-points of its own for the field's response): 3.0 min on 16 vCPUs (AMD EPYC).", "pydefect, finite-size charge corrections, 12 runs: 2 s each on 4 vCPUs, summing to 24 s.", "Its runs, timed or not, include those on the perfect crystal, and the semilocal search for the defect's structures."]}}